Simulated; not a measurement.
{"material": "amorphous As₃₉Te₃₃Se₂₈", "nominal_atomic_percent": {"As": 39.0, "Se": 28.0, "Te": 33.0}, "how_its_cells_were_made": "A learned potential (a NEP) cooled 6 melts of about 100 atoms (starting temperature 1200 K) at 0.7 K/ps, under 0.3 GPa, and another, PET-MAD, annealed them. VASP, in r²SCAN+rVV10 without spin, then relaxed each glass's atoms and volume at 0 K. The melts were cooled under a load, which was chosen to bring six trial glasses near their measured densities. So fast a quench leaves more disorder than a real glass has, and the composition may really crystallise or unmix.", "cell": "Number 5 of 6. One cell's values scatter about the glass's.", "atoms_in_the_cell": {"As": 38, "Se": 27, "Te": 32}, "structure": {"method": "A learned potential's quench, last relaxed in r²SCAN+rVV10 by our DFT code.", "cubic_cell_side_angstrom": 14.531, "positions_angstrom": {"As": [[10.49, 13.43, 5.72], [10.51, 8.73, 10.05], [8.21, 12.67, 5.14], [13.46, 4.5, 11.91], [6.62, 3.92, 0.13], [2.11, 2.25, 12.26], [5.59, 10.32, 12.28], [5.67, 2.54, 11.33], [12.33, 6.09, 4.22], [6.32, 4.77, 2.46], [2.87, 12.41, 10.07], [14.04, 11.98, 11.44], [11.28, 5.29, 10.97], [9.0, 6.8, 13.95], [8.82, 1.12, 13.46], [6.02, 8.41, 2.97], [9.09, 12.19, 2.85], [11.24, 13.34, 3.29], [7.27, 3.68, 7.45], [3.32, 9.41, 6.9], [0.64, 4.0, 0.37], [13.5, 1.87, 9.82], [9.24, 4.53, 4.47], [0.52, 0.8, 5.41], [3.89, 5.92, 7.36], [0.71, 3.93, 2.87], [5.67, 4.97, 8.88], [12.36, 10.19, 2.24], [7.28, 10.77, 14.1], [5.22, 7.88, 6.54], [2.85, 5.07, 0.08], [9.03, 4.47, 0.21], [3.36, 13.62, 6.15], [8.2, 10.73, 6.67], [12.34, 13.27, 14.3], [12.89, 9.17, 13.28], [11.87, 2.27, 6.64], [3.5, 9.16, 9.34]], "Se": [[10.2, 0.88, 2.69], [5.78, 6.77, 1.21], [1.74, 1.87, 0.09], [1.24, 13.66, 11.36], [10.59, 11.75, 0.09], [11.28, 2.33, 9.01], [6.45, 12.93, 0.14], [11.24, 6.51, 13.11], [13.13, 0.22, 6.77], [10.84, 5.5, 6.04], [9.05, 3.27, 12.48], [1.47, 10.49, 9.5], [2.2, 14.02, 8.21], [3.5, 11.09, 12.71], [9.73, 1.16, 6.0], [9.26, 6.17, 2.78], [3.05, 4.49, 12.26], [2.5, 6.96, 9.06], [7.23, 5.25, 5.68], [12.75, 8.2, 0.95], [4.39, 7.31, 4.35], [0.03, 4.08, 9.8], [8.87, 7.98, 8.45], [4.32, 3.04, 9.37], [12.19, 13.5, 11.9], [7.12, 1.59, 0.6], [12.9, 2.13, 12.14]], "Te": [[14.28, 0.85, 2.97], [0.9, 6.56, 2.83], [9.53, 12.2, 8.54], [5.34, 7.68, 12.27], [1.1, 12.52, 5.32], [0.08, 11.12, 13.87], [1.04, 12.62, 2.6], [4.22, 1.34, 2.86], [12.53, 7.12, 9.52], [7.79, 6.69, 11.6], [11.79, 10.65, 8.77], [9.73, 8.72, 6.08], [8.96, 11.62, 12.27], [3.86, 4.02, 3.3], [4.21, 0.58, 12.18], [0.09, 6.22, 5.64], [6.68, 1.29, 4.15], [5.54, 1.73, 6.67], [11.17, 1.31, 0.36], [7.66, 1.16, 10.23], [0.26, 7.61, 12.18], [4.35, 10.0, 1.63], [2.14, 7.6, 14.26], [5.57, 12.3, 2.48], [12.63, 3.65, 3.21], [9.86, 9.66, 2.99], [6.35, 13.86, 8.66], [7.0, 11.18, 10.11], [0.82, 3.63, 6.16], [13.47, 9.52, 4.56], [1.49, 9.76, 3.48], [4.88, 11.49, 6.45]]}}, "density": {"method": "The volume that VASP's r²SCAN+rVV10 gave after the learned potential's quench.", "known_error": "It was about 4% under the measured density in 32 chalcogenide glasses and films.", "g_per_cm3": 4.9}, "thermal_conductivity": {"method": "Calculated by the harmonic theory of Allen and Feldman, in r²SCAN+rVV10 without spin, by our plane-wave PAW DFT code. That relaxed the cell's atoms again at its volume, to 0.003 eV/Å, and found its force constants by perturbation theory, at 300 eV and Γ. They were interpolated to 4×4×4 wavevectors. The long-ranged forces of the Born charges are left out in this cell, and the levels there are smeared by 0.05 eV. A mode's diffusivity sums its couplings to the others by the heat flux, and we gave that sum's delta function a Gaussian's standard deviation of 0.34 meV, which is four spacings of the lower half of the modes. The modes have Bose–Einstein statistics, and the structure is frozen at every temperature. Anharmonicity, the long free paths of sound waves, any electrons' heat and a film's interfaces are left out.", "known_error": "It usually reads low, and it failed its check on changes. For about 35 chalcogenide glasses and films at room temperature, it gave a median of about 0.75 of the measured value, and 0.6 to 1.15 for eight in ten. Most bulk selenides read about 0.7, as did Ge₂Sb₂Te₅, the best-measured film, while one laboratory's films and two Te-rich glasses mostly read high. It followed the changes among bulk Ge–Ga–Se glasses, but among like tellurides it did worse than assuming none. Other temperatures are unchecked, and many such glasses soften or crystallise below 600 K.", "cautions": ["Some of these results are doubtful; see the notes after them."], "at_300_k_w_per_m_k": 0.137, "along_x_y_and_z_at_300_k_w_per_m_k": [0.118, 0.15, 0.143], "by_temperature_w_per_m_k": {"100 K": 0.128, "150 K": 0.133, "200 K": 0.135, "250 K": 0.136, "300 K": 0.137, "400 K": 0.138, "500 K": 0.138, "600 K": 0.138}, "notes_on_the_results": {"cautions": ["In this cell, some interpolated modes away from Γ are imaginary, and are left out.", "Its response to a field was very uneven, or off by over 10% by the program's estimate, so it was run again without the field."]}}, "run_times": ["r²SCAN+rVV10 relaxation, perturbation theory with a field and Allen–Feldman sums in our DFT code (97 atoms): 1,013 s on 16 vCPUs (AMD EPYC).", "r²SCAN+rVV10 relaxation, perturbation theory and Allen–Feldman sums in our DFT code (97 atoms): 781 s on 16 vCPUs (AMD EPYC)."]}